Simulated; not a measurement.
{"formula": "SrPdAgIn", "space_group": "R3m", "property": "electric field gradients and quadrupole couplings", "method": {"name": "r²SCAN", "program": "our DFT code", "known_error": "In our tests on 74 crystals, 83 quadrupole couplings of various elements lay typically 10% from the measured ones, and within 25% four times in five, though small ones can be far off."}, "notes": ["The gradients are for atoms at rest. Vzz is the tensor's principal value of largest size. A coupling is the size of eQVzz/h, for the isotope's tabulated quadrupole moment Q (Stone, IAEA, INDC(NDS)-0833, 2021).", "Spin–orbit coupling is left out, which can move the gradients at and beside In. In our tests it moved some heavy elements' by next to nothing, and Bi's in Bi₂Se₃ by over half.", "The gradient at Pd is what is left of large parts that cancel. In our repeats of gradients over 0.3 × 10²¹ V/m² that passed our other checks, our DFT code's and VASP's sizes differed by over a quarter at 3 of 36 sites of Pd and 12 of 55 of Pt."], "caution": "Some of these results are doubtful; see the notes after them.", "structure": {"cell": {"a": 4.708, "c": 15.745}, "sites": [["Sr", "3a", 0, 0, 0], ["Pd", "3a", 0, 0, 0.1957], ["Ag", "3a", 0, 0, 0.799], ["In", "3a", 0, 0, 0.5144]], "relaxed_in": "r²SCAN", "starting_structure": "a calculated one from the Alexandria database"}, "values": {"sites": {"Sr": {"Vzz_1e21_V_per_m2": -5.6, "asymmetry": 0.0, "isotope": "87Sr", "quadrupole_coupling_size_MHz": 41.3, "highest_NQR_line_MHz": 6.89}, "Pd": {"Vzz_1e21_V_per_m2": 8.79, "asymmetry": 0.0, "isotope": "105Pd", "quadrupole_coupling_size_MHz": 140, "highest_NQR_line_MHz": 42.1}, "Ag": {"Vzz_1e21_V_per_m2": 12.5, "asymmetry": 0.0}, "In": {"Vzz_1e21_V_per_m2": 19.4, "asymmetry": 0.0, "Vzz_axis": "along c", "isotope": "115In", "quadrupole_coupling_size_MHz": 362, "highest_NQR_line_MHz": 60.3}}}, "ground_state": {"method": "r²SCAN", "program": "our DFT code", "energy_above_hull_meV_per_atom": 53, "magnetic_order": "none"}, "notes_on_the_results": {"notes": ["By Löwdin's projections, In's p orbital along the axis of Vzz holds 0.74 electrons, and the two across it 0.86 each on average. These counts move charge from anions to cations, so they compare only between sites with like neighbours, and to about 0.03 electron. In our tests an imbalance of under 0.2 electron followed the gradient poorly.", "At Sr, Pd and Ag, a coarser mesh of k-points may change the gradient by up to a quarter, or by 0.04 × 10²¹ V/m² where it is small."]}, "run_times": {"this_property": ["Our DFT code, r²SCAN single point with electric field gradients, 2 runs (4 atoms): 11 s (17×17×17 k-mesh) and 39 s (12,348 k-points) on 16 vCPUs (AMD EPYC).", "Our DFT code, r²SCAN single point (4 atoms, 2,646 k-points): 48 s on 4 vCPUs (AMD EPYC).", "Together these used 17 vCPU-minutes."]}}